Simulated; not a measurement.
{"formula": "Na2Ga2GeS6", "space_group": "Fdd2", "property": "relaxed structure and ground state", "method": {"name": "HSEsol", "program": "dft", "in_general": "The crystal is relaxed with density functional theory in a plane-wave PAW code, using HSEsol, a hybrid of PBEsol with a quarter of exact exchange at short range, with spin. DFT starts from a learned potential's guess (PET-MAD or PET-OMat) where that lies near the starting structure, and from the starting structure too where the guess goes far. A few collinear magnetic orders are tried wherever a moment survives, and the relaxation keeps the starting symmetry unless such an order lowers it. All this is at 0 K, for perfectly ordered crystals, without zero-point energy, spin–orbit coupling, a Hubbard U or long-range dispersion forces. Here r²SCAN relaxes each crystal first and searches its magnetic orders. HSEsol then relaxes it again on a coarser k-mesh, and its energy is corrected to the usual mesh by the change that r²SCAN shows between the two. In HSE06, where we tested it, that leaves an error of about 2 meV per atom in an insulator, and up to 20 in a metal. Where both functionals give a crystal no moments and a gap of over 0.15 eV, and r²SCAN shows that the coarser mesh displaces its structure, that is corrected in the same way.", "caveats": ["HSEsol keeps HSE06's screening length, which HSE06's authors chose partly by its agreement with 13 solids' measured band gaps, and this crystal may have been among them."]}, "values": {"volume_Å3_per_atom": 23.24, "density_g_per_cm3": 2.93, "formation_energy_eV_per_atom": -0.933, "band_gap_eV": 3.88, "least_direct_gap_eV": 3.88, "magnetic_order": "none"}, "structure": {"cell": {"a": 12.485, "b": 22.431, "c": 7.303}, "sites": [["Na", "16b", 0.084, 0.2051, 0], ["Ga", "16b", 0.1091, 0.1171, 0.5362], ["Ge", "8a", 0, 0, 0.2532], ["S", "16b", 0.0489, 0.4247, 0.58], ["S", "16b", 0.0649, 0.3611, 0.0666], ["S", "16b", 0.1107, 0.273, 0.6756]], "relaxed_in": "HSEsol", "starting_structure": "a measured one from the Crystallography Open Database", "before_relaxation": {"space_group": "Fdd2", "cell": {"a": 12.405, "b": 22.73, "c": 7.274}, "sites": [["Na", "16b", 0.0814, 0.2052, 0], ["Ga", "16b", 0.1151, 0.1153, 0.5307], ["Ge", "8a", 0, 0, 0.259], ["S", "16b", 0.0478, 0.4241, 0.5792], ["S", "16b", 0.0608, 0.3635, 0.0667], ["S", "16b", 0.1069, 0.2725, 0.6837]]}}, "measured": ["Measured at an unlisted temperature: a = 12.405 Å, b = 22.730 Å and c = 7.274 Å (Yohannan and Vidyasagar, Journal of Solid State Chemistry, 2016; COD 1561497). The relaxed volume is 0.3% smaller. In the measured cell, the relaxed fractional coordinates put every atom within 0.10 Å of its measured place."], "notes_on_the_results": {"notes": ["Relaxed Na₂Ga₂GeS₆: space group Fdd2, 22 atoms in the primitive cell, 23.24 Å³ per atom, 2.93 g/cm³", "Neighbours: Na has 6 S (4 at 2.79 to 2.90 and 2 at 3.40 to 3.54 Å) [1 more S at 3.96 Å]. Ga has 4 S (1 at 2.24, 1 at 2.26 and 2 at 2.29 Å) [GaS₄ tetrahedron, angles 101 to 115°]. Ge has 4 S (2 at 2.20 and 2 at 2.21 Å) [GeS₄ tetrahedron]. S1 has 1 Ge at 2.20 Å, 1 Ga at 2.29 Å (Ge–S–Ga 101°) and 2 Na at 2.90 and 3.40 Å. S2 has 2 Ga at 2.24 and 2.26 Å (108° apart) and 2 Na at 2.80 and 3.54 Å. S3 has 1 Ge at 2.21 Å, 1 Ga at 2.29 Å (Ge–S–Ga 107°) and 2 Na at 2.79 and 2.84 Å. The shortest Ga–Ge distance is 3.47 Å, Ga–Ga 3.63 Å and Na–Ga 3.86 Å.", "Formation energy: −0.933 eV per atom, from bcc Na (space group Im-3m), α-Ga (space group Cmce), Ge (space group Fd-3m) and orthorhombic S₈ (space group Fddd).", "Magnetism: no moments.", "r²SCAN had relaxed the crystal to 23.74 Å³ per atom.", "Band gap (HSEsol): 3.88 eV, direct, at Γ. On this structure r²SCAN's gap is 3.38 eV, from Γ to a point near k = (0, 0, 0.42), and its least direct gap is 3.39 eV. Here k is in the reciprocal axes of the conventional cell."]}, "run_times": {"this_calculation": ["r²SCAN single point, 4 runs (22 atoms): from 9 s (9 k-points) to 28 s (21 k-points, spin-polarised) on 4 vCPUs (AMD EPYC), summing to 85 s.", "r²SCAN relaxation (22 atoms, 21 k-points, 5 steps): 9 s on 16 vCPUs (AMD EPYC).", "HSEsol relaxation (22 atoms, 9 k-points, 5 steps): 4.0 min on 16 vCPUs (AMD EPYC).", "r²SCAN single point with band energies (22 atoms, 20 k-points, bands at 28 k-points): 16 s on 16 vCPUs (AMD EPYC).", "r²SCAN single point with band energies (22 atoms, 20 k-points, bands at 11 k-points): 19 s on 4 vCPUs (AMD EPYC).", "HSEsol single point with band energies (22 atoms, 15 k-points, bands at 3 k-points): 90 s on 16 vCPUs (AMD EPYC).", "Together these used 1.7 vCPU-hours."]}}